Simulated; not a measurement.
{"formula": "Zr4Au3In", "space_group": "P4/mmm", "property": "relaxed structure and formation energy", "method": {"name": "r²SCAN", "program": "our DFT code", "known_error": "On alloys and other crystals with few anions or none in our tests, it missed measured formation enthalpies by 0.05 eV per atom and volumes by 1.5% on average. Its competing phases and elements may have used any of our builds. Put on one zero, their energies agreed within 0.13 meV per atom in nine of ten, but about one magnetic run in fifty ended in another state."}, "notes": ["A learned potential took the relaxation's first steps, and DFT finished it. No distortion of lower symmetry was looked for, except any that an order of spins or orbitals brings, so the crystal may be unstable against one.", "The values with spin–orbit coupling rest on a further run, with no atom moved and the spins started along c. All the others leave it out. In our tests on six compounds, our DFT code and VASP differed by 0.01 eV per atom on average in the coupling's effect on the formation energy.", "The hull is built from a list of measured and predicted phases of these elements, in the same method. Most of those were relaxed by a learned potential and then loosely by DFT, which in a few left the potential's cell as it was.", "In our tests the cohesive energies of 22 transition metals missed by 0.4 eV per atom on average, and a compound carries its elements' errors in proportion.", "The states at the Fermi level are averaged over about 0.1 eV.", "A label such as Au1 counts that element's sites, in the structure's order.", "The formation energy is relative to ω-Zr (lower in r²SCAN than its usual form), fcc Au and tetragonal In.", "Our list of phases has no other structure of this formula, so none was compared."], "caution": "Some of these results are doubtful; see the notes after them.", "structure": {"cell": {"a": 4.411, "c": 8.311}, "sites": [["Zr", "4i", 0, 0.5, 0.2426], ["Au", "1a", 0, 0, 0], ["Au", "1b", 0, 0, 0.5], ["Au", "1c", 0.5, 0.5, 0], ["In", "1d", 0.5, 0.5, 0.5]], "relaxed_in": "r²SCAN", "before_relaxation": {"source": "a calculated one from the Alexandria database", "space_group": "P4/mmm", "cell": {"a": 4.422, "c": 8.355}, "sites": [["Zr", "4i", 0, 0.5, 0.242], ["Au", "1a", 0, 0, 0], ["Au", "1b", 0, 0, 0.5], ["Au", "1c", 0.5, 0.5, 0], ["In", "1d", 0.5, 0.5, 0.5]]}}, "values": {"formation_energy_eV_per_atom": -0.499, "energy_above_hull_meV_per_atom": 59, "cohesive_energy_eV_per_atom": 4.93, "band_gap_eV": 0.0, "states_at_fermi_level_per_eV_per_atom": 0.74, "unenhanced_sommerfeld_coefficient_mJ_per_K2_per_mol_of_atoms": 1.73, "density_g_per_cm3": 10.99, "volume_Å3_per_atom": 20.21, "magnetic_order": "antiferromagnetic", "kind_of_order_is_decided_in_this_method": true, "net_moment_μB_per_formula_unit": 0.0, "formation_energy_with_spin_orbit_eV_per_atom": -0.529, "band_gap_with_spin_orbit_eV": 0.0, "states_at_fermi_level_with_spin_orbit_per_eV_per_atom": 0.74, "dimensions_of_bonding": 3, "is_polar": false, "nearest_neighbours_Å": {"Zr–Au": 2.99, "Zr–In": 3.07}, "neighbours": {"Zr": "6 Au (4 at 2.99 and 2 at 3.07 Å), 2 In at 3.07 Å and 4 Zr at 3.12 Å [cuboctahedron]", "Au1": "8 Zr at 2.99 Å and 4 Au at 3.12 Å [cuboctahedron]", "Au2": "8 Zr at 3.07 Å and 4 In at 3.12 Å [cuboctahedron]", "Au3": "8 Zr at 2.99 Å and 4 Au at 3.12 Å [cuboctahedron]", "In": "8 Zr at 3.07 Å and 4 Au at 3.12 Å [cuboctahedron]"}, "lowest_mixture_of_other_formulas": [{"formula": "ZrAu", "space_group": "P4/nmm", "share_of_atoms": 0.55, "formation_energy_eV_per_atom": -0.599, "structure_is_by_analogy": true}, {"formula": "Zr2Au2In", "space_group": "P4_2/mnm", "share_of_atoms": 0.25, "formation_energy_eV_per_atom": -0.615, "structure_is_from": "the Materials Project"}, {"formula": "Zr5In3", "space_group": "I4/mcm", "share_of_atoms": 0.2, "formation_energy_eV_per_atom": -0.375, "structure_is_by_analogy": true}], "energy_above_that_mixture_meV_per_atom": 59}, "notes_on_the_results": {"notes": ["DFT often gives a metal weak moments that the real one lacks, so this one's may not be real."]}, "run_times": {"relaxation_and_ground_state": ["The learned potential PET-MAD, first guess at the structure, which DFT may not use (8 atoms): 19 s on 4 vCPUs (AMD EPYC).", "Our DFT code, r²SCAN single point, 14 runs: from 15 s (8 atoms, 192 k-points, light settings) to 1.8 min (16 atoms, 128 k-points, spin-polarised, light settings) on 4 vCPUs (Intel Xeon), summing to 13 min.", "Our DFT code, r²SCAN single point, 4 runs (16 atoms, spin-polarised, light settings): from 8 s (96 k-points) to 33 s (128 k-points) on 16 vCPUs, summing to 75 s.", "Our DFT code, r²SCAN relaxation, 4 runs (8 atoms, spin-polarised): from 9 s to 25 s (both of those: 216 k-points, 4 steps) on 16 vCPUs, summing to 66 s.", "Our DFT code, r²SCAN single point with band energies (8 atoms, 512 k-points, bands at 148 k-points, spin-polarised): 31 s on 16 vCPUs (Intel Xeon).", "Our DFT code, r²SCAN single point with density of states (8 atoms, 128 k-points, 1,024-point k-mesh for the density of states, spin-polarised): 11 s on 16 vCPUs (AMD EPYC).", "Our DFT code, r²SCAN+SOC single point with density of states (8 atoms, 128 k-points, 1,024-point k-mesh for the density of states): 18 s on 16 vCPUs (AMD EPYC).", "Together these used 1.8 vCPU-hours."]}}